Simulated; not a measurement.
{"formula": "La2Pt3ZnGa4", "space_group": "P-4m2", "property": "relaxed structure and formation energy", "method": {"name": "r²SCAN", "program": "our DFT code", "known_error": "On alloys and other crystals with few anions or none in our tests, it missed measured formation enthalpies by 0.05 eV per atom and volumes by 1.5% on average. Its competing phases and elements may have used any of our builds. Put on one zero, their energies agreed within 0.13 meV per atom in nine of ten, but about one magnetic run in fifty ended in another state."}, "notes": ["A learned potential took the relaxation's first steps, and DFT finished it. No distortion of lower symmetry was looked for, except any that an order of spins or orbitals brings, so the crystal may be unstable against one.", "The values with spin–orbit coupling rest on a further run, with no atom moved. All the others leave it out. In our tests on six compounds, our DFT code and VASP differed by 0.01 eV per atom on average in the coupling's effect on the formation energy.", "The hull is built from a list of measured and predicted phases of these elements, in the same method. Most of those were relaxed by a learned potential and then loosely by DFT, which in a few left the potential's cell as it was.", "In our tests the cohesive energies of 22 transition metals missed by 0.4 eV per atom on average, and a compound carries its elements' errors in proportion.", "The states at the Fermi level are averaged over about 0.1 eV.", "A label such as Pt1 counts that element's sites, in the structure's order.", "The formation energy is relative to double hcp La, fcc Pt, hcp Zn and α-Ga.", "Our list of phases has no other structure of this formula, so none was compared."], "values": {"formation_energy_eV_per_atom": -0.963, "energy_above_hull_meV_per_atom": 16, "cohesive_energy_eV_per_atom": 4.74, "band_gap_eV": 0.0, "states_at_fermi_level_per_eV_per_atom": 0.59, "unenhanced_sommerfeld_coefficient_mJ_per_K2_per_mol_of_atoms": 1.38, "density_g_per_cm3": 10.23, "volume_Å3_per_atom": 19.59, "magnetic_order": "none", "formation_energy_with_spin_orbit_eV_per_atom": -0.951, "band_gap_with_spin_orbit_eV": 0.0, "states_at_fermi_level_with_spin_orbit_per_eV_per_atom": 0.57, "dimensions_of_bonding": 3, "is_polar": false, "nearest_neighbours_Å": {"Pt–Ga": 2.5, "Zn–Ga": 2.56, "La–Pt": 3.3}, "neighbours": {"La": "6 Pt (4 at 3.30 and 2 at 3.41 Å), 8 Ga (4 at 3.31 and 4 at 3.37 Å) and 2 Zn at 3.41 Å", "Pt1": "4 Ga at 2.56 Å, 4 Zn at 3.06 Å and 4 La at 3.41 Å [distorted cuboctahedron]", "Pt2": "5 Ga (1 at 2.50 and 4 at 2.55 Å) and 4 La at 3.30 Å", "Zn": "4 Ga at 2.56 Å, 4 Pt at 3.06 Å and 4 La at 3.41 Å [distorted cuboctahedron]", "Ga1 and Ga2": "4 Pt at 2.55 Å, 4 Ga at 3.06 Å and 4 La at 3.37 Å [distorted cuboctahedron]", "Ga3": "3 Pt (1 at 2.50 and 2 at 2.56 Å), 2 Zn at 2.56 Å and 4 La at 3.31 Å"}, "lowest_mixture_of_other_formulas": [{"formula": "La2Pt3Ga5", "space_group": "Ibam", "share_of_atoms": 0.667, "formation_energy_eV_per_atom": -1.019, "structure_is_from": "Alexandria"}, {"formula": "LaPt2Zn4", "space_group": "P4_2/mnm", "share_of_atoms": 0.175, "formation_energy_eV_per_atom": -0.74, "structure_is_from": "Alexandria"}, {"formula": "La3Pt4Ga4", "space_group": "Immm", "share_of_atoms": 0.092, "formation_energy_eV_per_atom": -1.119, "structure_is_by_analogy": true}, {"formula": "LaPtGa2", "space_group": "Cmcm", "share_of_atoms": 0.067, "formation_energy_eV_per_atom": -1.013, "structure_is_by_analogy": true}], "energy_above_that_mixture_meV_per_atom": 16}, "structure": {"cell": {"a": 4.332, "c": 10.443}, "sites": [["La", "2g", 0, 0.5, 0.2528], ["Pt", "1a", 0, 0, 0], ["Pt", "2g", 0, 0.5, 0.6289], ["Zn", "1b", 0.5, 0.5, 0], ["Ga", "1c", 0.5, 0.5, 0.5], ["Ga", "1d", 0, 0, 0.5], ["Ga", "2g", 0, 0.5, 0.8684]], "relaxed_in": "r²SCAN", "before_relaxation": {"source": "a calculated one from the Alexandria database", "space_group": "P-4m2", "cell": {"a": 4.339, "c": 10.605}, "sites": [["La", "2g", 0, 0.5, 0.254], ["Pt", "1a", 0, 0, 0], ["Pt", "2g", 0, 0.5, 0.6312], ["Zn", "1b", 0.5, 0.5, 0], ["Ga", "1c", 0.5, 0.5, 0.5], ["Ga", "1d", 0, 0, 0.5], ["Ga", "2g", 0, 0.5, 0.8683]]}}, "notes_on_the_results": {"notes": ["No lower state came from starting with parallel or opposed spins."]}, "run_times": {"relaxation_and_ground_state": ["The learned potential PET-MAD, first guess at the structure, which DFT may not use (10 atoms): 17 s on 4 vCPUs (Intel Xeon).", "Our DFT code, r²SCAN single point, 8 runs (10 atoms): from 13 s (192 k-points, light settings) to 47 s (192 k-points, spin-polarised, light settings) on 4 vCPUs (AMD EPYC), summing to 3.6 min.", "Our DFT code, r²SCAN single point, 4 runs (20 atoms, spin-polarised, light settings): from 14 s (98 k-points) to 34 s (96 k-points) on 16 vCPUs (AMD EPYC), summing to 88 s.", "Our DFT code, r²SCAN relaxation (10 atoms, 196 k-points, 5 steps): 38 s on 4 vCPUs (AMD EPYC).", "Our DFT code, r²SCAN single point with band energies (10 atoms, 256 k-points, bands at 115 k-points): 14 s on 16 vCPUs (AMD EPYC).", "Our DFT code, r²SCAN single point with density of states (10 atoms, 147 k-points, 1,176-point k-mesh for the density of states): 11 s on 16 vCPUs (Intel Xeon).", "Our DFT code, r²SCAN+SOC single point with density of states (10 atoms, 147 k-points, 1,176-point k-mesh for the density of states): 72 s on 16 vCPUs (Intel Xeon).", "Together these used 67 vCPU-minutes."]}}